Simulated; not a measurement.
{"formula": "Li2O", "space_group": "Fm-3m", "property": "the elastic constants, and the bulk, shear and Young's moduli, in HSE06", "method": {"name": "small strains in HSE06, starting from the crystal as relaxed in HSE06", "program": "dft", "run_in": "HSE06", "as_run": ["The DFT code strained the relaxed crystal in HSE06. Its stresses are corrected for a coarse k-mesh by runs of r²SCAN."], "in_general": "The crystal is relaxed in HSE06, with D3 dispersion if its ground state is in HSE06+D3 or has layers, chains or molecules, and strained slightly along each independent direction, in its magnetic order. Each cell's atoms are relaxed on a coarse k-mesh, and r²SCAN's change of stress on a fine one corrects for that, except in magnetic, correlated or nearly gapless insulators. The moduli are Hill's means at 0 K. The DFT code relaxes the crystal and each strained cell's atoms, and gives the stresses. Our own scripts combine them and fit the constants."}, "notes": ["The DFT code strained the relaxed crystal in HSE06. Its stresses are corrected for a coarse k-mesh by runs of r²SCAN."], "values": {"bulk_modulus_in_HSE06_in_GPa": 88, "shear_modulus_in_HSE06_in_GPa": 75, "Young's_modulus_in_HSE06_in_GPa": 176}, "structure": {"cell": {"a": 4.567}, "sites": [["Li", "8c", 0.25, 0.25, 0.25], ["O", "4a", 0, 0, 0]], "relaxed_in": "HSE06", "starting_structure": "a measured one from the Crystallography Open Database"}, "notes_on_the_results": {"notes": ["Elastic constants in GPa (atoms relaxed under strains of about 1%): C₁₁ = 220, C₁₂ = 22.5, C₄₄ = 62.7.", "A polycrystal, by Hill's mean: bulk modulus 88.5 GPa, shear modulus 75.4 GPa, Young's modulus 176 GPa, Poisson's ratio 0.17.", "Held at the hybrid's lattice and not its own, and with its atoms relaxed, r²SCAN gives a bulk modulus of 88.6 GPa and a shear modulus of 76.7 GPa."]}, "run_times": {"this_calculation": ["r²SCAN relaxation in a fixed cell for the elastic constants, 3 runs (3 atoms, 9×9×9 k-mesh): from 2 s (1 step) to 6 s (3 steps) on 4 vCPUs (Intel Xeon), summing to 14 s.", "HSE06 relaxation in a fixed cell for the elastic constants, 2 runs (3 atoms, 5×5×5 k-mesh, 2 steps): 3 to 16 s each on 16 vCPUs.", "r²SCAN single point for the elastic constants, 4 runs (3 atoms): from 2 s (5×5×5 k-mesh) to 3 s (9×9×9 k-mesh) on 4 vCPUs (Intel Xeon), summing to 9 s.", "Together these used 6.6 vCPU-minutes."]}}